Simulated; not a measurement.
{"formula": "CH3ClN4O4", "space_group": "P2_1/c", "property": "orbital make-up of the electronic states", "method": {"name": "r²SCAN+rVV10, with Löwdin's projections of the states", "program": "our DFT code", "known_error": "In our tests on 61 crystals, our DFT code and VASP agreed within 0.05 eV on a centre and 1 point on a share nine times in ten, but another choice of orbitals often changes a share by 10 to 60% of itself, and typically moves a centre by 0.1 eV, or by 0.3 for an early metal's d and 0.7 for a metal's p."}, "notes": ["Our DFT code projects the states on free atoms' orbitals, made orthogonal by Löwdin's method, and our own script averages over energy, so counts and shares are approximate.", "A shell's centre is the mean energy of the middle 80% of its filled states, over all its element's atoms, and its marks are the means around their 10% and 90% points. Its count includes its share of the bonds, so a formally empty shell has one too.", "Energies are from the valence-band top, and states are counted down to −12 eV. A shell may have gaps between its marks, so its centre is a mean and needn't be a level. Weight in a distant band can pull a mark far out, and the centre too.", "The shares of the highest filled and the lowest empty state are means over any states that are degenerate with them. Those within 0.3 eV can differ, since a flatter band nearby can outweigh that state.", "The rest of the states lies in shells that aren't named, such as most elements' outer s, or in no orbital, as between the atoms.", "The remaining notes are on the crystal's structure and ground state.", "In a crystal of molecules, the gap in r²SCAN+rVV10 was typically 35 to 45% narrower than by G₀W₀ in our tests."], "caution": "Some of these results are doubtful; see the notes after them.", "values": {"filled_shells": {"C 2p": {"electrons_per_atom": 2.5, "centre_eV": -6.05, "lower_mark_eV": -11.0, "upper_mark_eV": -1.7}, "H 1s": {"electrons_per_atom": 0.6, "centre_eV": -8.17, "lower_mark_eV": -11.8, "upper_mark_eV": -5.9}, "N 2p": {"electrons_per_atom": 3.3, "centre_eV": -5.49, "lower_mark_eV": -11.7, "upper_mark_eV": -1.6}, "Cl 3p": {"electrons_per_atom": 1.4, "centre_eV": -7.0, "lower_mark_eV": -7.5, "upper_mark_eV": -5.3}, "O 2p": {"electrons_per_atom": 4.7, "centre_eV": -2.5, "lower_mark_eV": -7.2, "upper_mark_eV": -0.1}}, "shares_within_0.3_eV_of_the_valence_band_top_percent": {"O 2p": 97, "N 2p": 1, "the rest": 1}, "shares_within_0.3_eV_of_the_conduction_band_bottom_percent": {"N 2p": 90, "C 2p": 6, "the rest": 3}, "shares_of_the_highest_filled_state_percent": {"O 2p": 98, "N 2p": 1, "the rest": 1}, "shares_of_the_lowest_empty_state_percent": {"N 2p": 93, "C 2p": 3, "the rest": 3}}, "structure": {"cell": {"a": 4.814, "b": 7.301, "c": 15.54, "beta": 104.17}, "sites": [["C", "4e", 0.0855, 0.2153, 0.1175], ["H", "4e", 0.129, 0.7225, 0.4238], ["H", "4e", 0.134, 0.5566, 0.6673], ["H", "4e", 0.2654, 0.0198, 0.6118], ["N", "4e", 0.2168, 0.0715, 0.1605], ["N", "4e", 0.2786, 0.1529, 0.634], ["N", "4e", 0.488, 0.1149, 0.2018], ["N", "4e", 0.4743, 0.7168, 0.8146], ["Cl", "4e", 0.292, 0.2272, 0.408], ["O", "4e", 0.1081, 0.2405, 0.8198], ["O", "4e", 0.2095, 0.058, 0.4431], ["O", "4e", 0.2622, 0.1214, 0.9648], ["O", "4e", 0.4115, 0.7141, 0.0977]], "relaxed_in": "r²SCAN+rVV10", "starting_structure": "a measured one from the Crystallography Open Database"}, "ground_state": {"method": "r²SCAN+rVV10", "program": "our DFT code", "energy_above_hull_meV_per_atom": 684, "magnetic_order": "none"}, "notes_on_the_results": {"notes": ["What a shell has below the lowest energy that is counted, as in the 2s bands of N, O and F, is left out, so its count can be short. That limit may run through a band here, so the marks and centres of C 2p, H 1s and N 2p may depend on it.", "The remaining notes are on the crystal's structure and ground state.", "Its volume ends 5% smaller than in the measured structure from which it began. The calculation leaves out thermal and zero-point expansion."]}, "run_times": {"this_property": ["Our DFT code, r²SCAN+rVV10 single point with density of states (52 atoms, 60 k-points, 384-point k-mesh for the density of states): 2.4 min on 16 vCPUs (Intel Xeon)."]}}